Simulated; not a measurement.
{"subject": "A step of wet etching: the Si–N bond of SiH₂(NH₂)–NHSiH₃, attacked in water by H₃PO₄, with 3 further water molecules", "context": "The cluster is a free molecule that stands for one site of hydrogen-rich nitride or polysilazane, with no lattice to hold it. The etchant is met in hot phosphoric acid. Clusters and etchants are crossed systematically, so this needn't be a workable etch, and one step's rate isn't a film's etch rate.", "cluster_smiles": "N[SiH2:1][NH:2][SiH3]", "etchant_smiles": "[OH:3]P(O)(O)=O", "numbered_atoms": "1 is the centre, 2 leaves it, and 3 or an atom like it attacks. Protons on N, O, S and halogens are free to move, so the names are of the starting forms.", "total_charge": 0, "method": {"search": "A learned potential (OrbMol-v2), with a correction for the solvent that we fitted to DFT, searched at random for the complexes, intermediates and saddles, with protons passing directly or by way of the other molecules. It kept only paths on which the named etchant breaks the named bond, though a water may bind the centre too, and which leave the cluster's other bonds whole. So an attack by another of the molecules, on another bond or on a capping group may be faster. Most of that search ran on a quicker network that we taught to copy the potential, which then refined the lowest. All structures are closed shells, so no path by way of radicals, or of the solid's own electrons and holes, was searched.", "structures_and_vibrations": "B3LYP-D4 in PySCF, in a C-PCM continuum of water with SMD's radii (but at least 2 Å for metals), then converged the lowest candidates, followed each saddle downhill to both its ends by relaxations in short steps, and gave the vibrations, by differences of its forces. Its basis is def2-SVP on H to F, and def2-TZVP on heavier atoms without the main groups' f functions, with diffuse functions on N, chalcogens and halogens. Every structure, vibration and energy here is from DFT or beyond. ", "energies": "Final energies are single points by PySCF, in the def2-TZVPD basis with density fitting, in SMD's continuum of water at 25 °C, with SMD18's radii for Br and I and at least 2 Å for each metal. Elements past Kr have def2's scalar-relativistic core potentials, and there is no other relativity, no spin–orbit coupling and no counterpoise correction. The second continuum is C-PCM, with 1.2 times the van der Waals radii (1.32 Å for H, and at least 2.4 Å for metals) and no surface tensions. The values in a vacuum are on the same structures. There most ions with two or more negative charges don't bind their last electrons, which only the basis holds in. CCSD(T) is a composite estimate of its basis limit in a vacuum, with ωB97M-V's solvation energy added: Hartree–Fock in quadruple zeta, MP2's correlation extrapolated from triple and quadruple zeta (both by PySCF), and Psi4's DLPNO-CCSD(T) less its local MP2 in triple zeta, with its normal cut-offs, but for a tight one on pairs and looser ones on triples. The bases are jun-cc-pV(n+d)Z for H, B to F and Al to Cl, cc-pwCVnZ for the d block, and aug-cc-pwCVnZ less its highest diffuse shell for the heavier p block, with core potentials from Cu on. The d block's outer cores and the heavier p block's d shells are correlated, and other cores are frozen. On 14 small reactions of ours, the local approximation was 0.014 eV (0.6% of their mean size) from canonical CCSD(T) on average, and at most 0.04 eV (3%), and bound every complex a little too weakly.", "charges_and_bond_orders": "Charges, Wiberg's bond orders (both in intrinsic atomic orbitals) and frontier levels are ωB97M-V's in SMD. Atoms are numbered by their lines in that point's own structure, and angles are in degrees.", "free_energies": "A free energy adds to each method's energy the zero-point and thermal terms of a rigid rotor and harmonic oscillator, with Grimme's free-rotor entropy for soft modes, at 1 mol/L. Each state is the lowest arrangement that was found for it, with no symmetry number or entropy of conformers, so values are for one bond. Changes of conformer and of hydrogen bonds, the moves of protons away from an intermediate's centre or within the reactants' and products' complexes, and a metal's uptake of water are all taken to be fast.", "barriers_and_rates": "The barrier is the largest rise in free energy along the path, from the separate reactants, their complex, or any intermediate that is reached before that rise's top. B3LYP-D4, with estimated thermal terms, judges which minima off the path are so reached. But where such a minimum seemed deep enough to raise the barrier, and its way in lay within about 30 kJ/mol of that top, ωB97M-V at 25 °C settles it for all methods. Every method's barrier is along the path that is lowest by ωB97M-V, which needn't be its own lowest. Rates are Eyring's, with no tunnelling or recrossing. The continuum is that of pure water at 25 °C at every temperature, which is a rough stand-in for a hot or concentrated bath, and its own entropy is counted in the energy. Bringing molecules together costs a gas's entropy here, so a barrier from the separate reactants probably grows too fast with temperature, by roughly 15 kJ/mol in 100 K, and these rates give no reliable activation energy."}, "known_errors": "These calculations missed their check against measurements, in every method. On 31 measured rates of molecules in water, ωB97M-V's barriers are 13 kJ/mol (17%) off on average, which is over a hundredfold in rate. It orders 49 of 53 clearly different pairs of molecules' rates rightly, but its differences are about as far off as the measured ones are large. Against 19 etch rates of Si, Ge and their compounds, each taken as one site's barrier, it's 27 kJ/mol (30%) off, and orders only 16 of 21 clear pairs rightly, so it doesn't predict selectivities. Its 22 activation energies are 30 kJ/mol (51%) too low on average. No molecule tested an oxidation, fluoride's attack on Si, or any bond of Si or Ge but Si–O, and nothing tested HfO₂, ZrO₂, a low-k film or any III–V compound but AlN. For Si–N bonds, ωB97M-V's barriers are 38 kJ/mol (40%) too low on average against six etch rates of silicon nitride, and they wrongly make it faster than silica in dilute HF. In our own tests, three new searches in place of the one, with an earlier and less thorough way of following them up, moved 102 barriers by 4 kJ/mol (6%) on average, 13 of them by over 10, and by at most 26. Converging and vibrating the structures again in a triple-zeta basis on every atom moved 21 smaller cases' barriers by 1.2 kJ/mol (1.4%) on average, and by at most 4. The forces leave out the grid's response. Adding it, on a finer grid, moved 34 structures' free energies by 0.3 kJ/mol on average (0.4% of a typical barrier), and by at most 3.", "separate_reactants": {"about": "The zero of every level is the cluster alone at 1 mol/L, and the etchant together with its waters at 1 mol/L, each in the continuum.", "cluster": {"centre": "Si2", "centre's_charge": 1.26, "centre's_neighbours": [{"atoms": "Si2–N3", "group": "NH(Si), which leaves", "length_ang": 1.726, "bond_order": 0.8, "charge": -1.2, "hydrogen_bonds_accepted": 0}, {"atoms": "Si2–N1", "group": "NH₂", "length_ang": 1.717, "bond_order": 0.84, "charge": -1.05, "hydrogen_bonds_accepted": 0, "angle_from_the_leaving_atom": 109}, {"atoms": "Si2–H7", "group": "H", "length_ang": 1.489, "bond_order": 0.87, "charge": -0.21, "angle_from_the_leaving_atom": 105}, {"atoms": "Si2–H8", "group": "H", "length_ang": 1.487, "bond_order": 0.88, "charge": -0.21, "angle_from_the_leaving_atom": 114}], "highest_filled_eV": -9.531, "lowest_empty_eV": 1.018}, "etchant_with_its_waters": {"molecules": "H₃PO₄ + 3 H₂O", "highest_filled_eV": -11.023, "imaginary_modes_counted_as_real_per_cm": ["14i"]}}, "mechanism": "associative: the centre takes a new group, and the bond breaks afterwards", "lowest_path_found": [{"point": "the reactants' complex", "molecules": "H₂PO₄⁻ + Si₂H₉N₂⁺ + 3 H₂O", "free_energy_at_25_C_kJ_per_mol": {"ωB97M-V": -0.1, "PBE0-D3(BJ)": -9.9, "r²SCAN-D4": -7.9, "LC-ωPBE-D3(BJ)": -5.1, "ωB97M-V in C-PCM": 2.8}, "energy_without_thermal_terms_by_ωB97M-V_kJ_per_mol": -69.3, "centre": "Si2", "centre's_charge": 1.25, "centre's_neighbours": [{"atoms": "Si2–N3", "group": "NH(Si), which leaves", "length_ang": 1.692, "bond_order": 0.91, "charge": -1.19, "hydrogen_bonds_accepted": 0}, {"atoms": "Si2–N1", "group": "NH₃", "length_ang": 1.845, "bond_order": 0.59, "charge": -0.8, "hydrogen_bonds_accepted": 0, "angle_from_the_leaving_atom": 109}, {"atoms": "Si2–H15", "group": "H", "length_ang": 1.474, "bond_order": 0.92, "charge": -0.15, "angle_from_the_leaving_atom": 114}, {"atoms": "Si2–H16", "group": "H", "length_ang": 1.472, "bond_order": 0.93, "charge": -0.14, "angle_from_the_leaving_atom": 112}]}, {"point": "saddle 1", "what": "Between the two ends of its descents, Si2–O5 forms.", "unstable_mode_per_cm": "87i", "that_mode_mostly_changes": ["Si2–O5"], "free_energy_at_25_C_kJ_per_mol": {"ωB97M-V": 9.2, "PBE0-D3(BJ)": 5.2, "r²SCAN-D4": 4.0, "LC-ωPBE-D3(BJ)": 6.4, "ωB97M-V in C-PCM": 11.7}, "energy_without_thermal_terms_by_ωB97M-V_kJ_per_mol": -66.1, "centre": "Si2", "centre's_charge": 1.24, "centre's_neighbours": [{"atoms": "Si2–N3", "group": "NH(Si), which leaves", "length_ang": 1.708, "bond_order": 0.87, "charge": -1.16, "hydrogen_bonds_accepted": 0}, {"atoms": "Si2–N1", "group": "NH₃", "length_ang": 1.865, "bond_order": 0.57, "charge": -0.78, "hydrogen_bonds_accepted": 0, "angle_from_the_leaving_atom": 116}, {"atoms": "Si2–O5", "group": "O(P)", "length_ang": 2.274, "bond_order": 0.2, "charge": -1.02, "hydrogen_bonds_accepted": 1, "angle_from_the_leaving_atom": 84}, {"atoms": "Si2–H15", "group": "H", "length_ang": 1.47, "bond_order": 0.89, "charge": -0.17, "angle_from_the_leaving_atom": 125}, {"atoms": "Si2–H16", "group": "H", "length_ang": 1.501, "bond_order": 0.84, "charge": -0.22, "angle_from_the_leaving_atom": 99}]}, {"point": "intermediate 1", "what": "an adduct", "molecules": "Si₂H₁₁PN₂O₄ + 3 H₂O", "free_energy_at_25_C_kJ_per_mol": {"ωB97M-V": -35.2, "PBE0-D3(BJ)": -36.2, "r²SCAN-D4": -38.7, "LC-ωPBE-D3(BJ)": -37.4, "ωB97M-V in C-PCM": -37.8}, "energy_without_thermal_terms_by_ωB97M-V_kJ_per_mol": -110.6, "centre": "Si2", "centre's_charge": 1.26, "centre's_neighbours": [{"atoms": "Si2–N3", "group": "NH(Si), which leaves", "length_ang": 1.732, "bond_order": 0.79, "charge": -1.18, "hydrogen_bonds_accepted": 0}, {"atoms": "Si2–N1", "group": "NH₃", "length_ang": 2.035, "bond_order": 0.41, "charge": -0.77, "hydrogen_bonds_accepted": 0, "angle_from_the_leaving_atom": 90}, {"atoms": "Si2–O5", "group": "O(P)", "length_ang": 1.834, "bond_order": 0.45, "charge": -0.98, "hydrogen_bonds_accepted": 0, "angle_from_the_leaving_atom": 90}, {"atoms": "Si2–H15", "group": "H", "length_ang": 1.481, "bond_order": 0.86, "charge": -0.22, "angle_from_the_leaving_atom": 122}, {"atoms": "Si2–H16", "group": "H", "length_ang": 1.481, "bond_order": 0.86, "charge": -0.22, "angle_from_the_leaving_atom": 121}]}, {"point": "saddle 2", "what": "Between the two ends of its descents, H17 moves from O12 to N3 and H29 moves from O7 to O12.", "unstable_mode_per_cm": "881i", "that_mode_mostly_changes": ["N3–H17", "O12–H17"], "free_energy_at_25_C_kJ_per_mol": {"ωB97M-V": 1.7, "PBE0-D3(BJ)": -10.9, "r²SCAN-D4": -14.6, "LC-ωPBE-D3(BJ)": -10.0, "ωB97M-V in C-PCM": 7.2}, "energy_without_thermal_terms_by_ωB97M-V_kJ_per_mol": -69.1, "centre": "Si2", "centre's_charge": 1.24, "centre's_neighbours": [{"atoms": "Si2–N3", "group": "NH(Si), which leaves", "length_ang": 1.804, "bond_order": 0.67, "charge": -1.07, "hydrogen_bonds_accepted": 1}, {"atoms": "Si2–N1", "group": "NH₃", "length_ang": 2.056, "bond_order": 0.4, "charge": -0.77, "hydrogen_bonds_accepted": 0, "angle_from_the_leaving_atom": 89}, {"atoms": "Si2–O9", "group": "O(P)", "length_ang": 1.772, "bond_order": 0.52, "charge": -1.0, "hydrogen_bonds_accepted": 0, "angle_from_the_leaving_atom": 90}, {"atoms": "Si2–H15", "group": "H", "length_ang": 1.477, "bond_order": 0.89, "charge": -0.19, "angle_from_the_leaving_atom": 118}, {"atoms": "Si2–H16", "group": "H", "length_ang": 1.475, "bond_order": 0.89, "charge": -0.18, "angle_from_the_leaving_atom": 119}], "other_changing_bonds": [{"atoms": "N3–H17", "length_ang": 1.357, "bond_order": 0.37}, {"atoms": "O7–H29", "length_ang": 1.44, "bond_order": 0.24}, {"atoms": "O12–H17", "length_ang": 1.173, "bond_order": 0.47}, {"atoms": "O12–H29", "length_ang": 1.055, "bond_order": 0.6}]}, {"point": "intermediate 2", "what": "an adduct", "molecules": "Si₂H₁₁PN₂O₄ + 3 H₂O", "free_energy_at_25_C_kJ_per_mol": {"ωB97M-V": -36.8, "PBE0-D3(BJ)": -43.3, "r²SCAN-D4": -42.2, "LC-ωPBE-D3(BJ)": -44.4, "ωB97M-V in C-PCM": -28.6}, "energy_without_thermal_terms_by_ωB97M-V_kJ_per_mol": -120.7, "centre": "Si2", "centre's_charge": 1.27, "centre's_neighbours": [{"atoms": "Si2–N3", "group": "NH₂(Si), which leaves", "length_ang": 2.007, "bond_order": 0.43, "charge": -0.94, "hydrogen_bonds_accepted": 0}, {"atoms": "Si2–N1", "group": "NH₃", "length_ang": 1.972, "bond_order": 0.46, "charge": -0.77, "hydrogen_bonds_accepted": 0, "angle_from_the_leaving_atom": 178}, {"atoms": "Si2–O9", "group": "O(P)", "length_ang": 1.667, "bond_order": 0.67, "charge": -0.99, "hydrogen_bonds_accepted": 0, "angle_from_the_leaving_atom": 90}, {"atoms": "Si2–H15", "group": "H", "length_ang": 1.475, "bond_order": 0.89, "charge": -0.18, "angle_from_the_leaving_atom": 89}, {"atoms": "Si2–H16", "group": "H", "length_ang": 1.475, "bond_order": 0.88, "charge": -0.19, "angle_from_the_leaving_atom": 90}]}, {"point": "held point 1", "what": "No lower saddle was found for this part, in which Si2–N3 breaks. In its place this is the structure relaxed with Si2–N3 held apart, from which DFT falls to the bonded side when it's let go.", "force_left_on_that_bond_eV_per_ang": 0.14, "free_energy_at_25_C_kJ_per_mol": {"ωB97M-V": -7.9, "PBE0-D3(BJ)": -10.6, "r²SCAN-D4": -13.4, "LC-ωPBE-D3(BJ)": -10.1, "ωB97M-V in C-PCM": -2.7}, "energy_without_thermal_terms_by_ωB97M-V_kJ_per_mol": -74.8, "centre": "Si2", "centre's_charge": 1.33, "centre's_neighbours": [{"atoms": "Si2–N3", "group": "NH₂(Si), which leaves", "length_ang": 3.415, "bond_order": 0.04, "charge": -1.04, "hydrogen_bonds_accepted": 0}, {"atoms": "Si2–N1", "group": "NH₃", "length_ang": 1.838, "bond_order": 0.61, "charge": -0.79, "hydrogen_bonds_accepted": 0, "angle_from_the_leaving_atom": 173}, {"atoms": "Si2–O9", "group": "O(P)", "length_ang": 1.626, "bond_order": 0.77, "charge": -0.98, "hydrogen_bonds_accepted": 0, "angle_from_the_leaving_atom": 71}, {"atoms": "Si2–H15", "group": "H", "length_ang": 1.468, "bond_order": 0.91, "charge": -0.15, "angle_from_the_leaving_atom": 74}, {"atoms": "Si2–H16", "group": "H", "length_ang": 1.466, "bond_order": 0.92, "charge": -0.14, "angle_from_the_leaving_atom": 82}]}, {"point": "the products' complex", "molecules": "SiH₇PNO₅⁻ + SiH₆N⁺ + 2 H₂O", "free_energy_at_25_C_kJ_per_mol": {"ωB97M-V": -62.4, "PBE0-D3(BJ)": -65.1, "r²SCAN-D4": -70.8, "LC-ωPBE-D3(BJ)": -65.8, "ωB97M-V in C-PCM": -59.0}, "energy_without_thermal_terms_by_ωB97M-V_kJ_per_mol": -140.4, "centre": "Si2", "centre's_charge": 1.34, "centre's_neighbours": [{"atoms": "Si2–N3", "group": "NH₃(Si), which leaves", "length_ang": 6.35, "bond_order": 0, "charge": -0.81, "hydrogen_bonds_accepted": 0}, {"atoms": "Si2–N1", "group": "NH₃", "length_ang": 2.049, "bond_order": 0.39, "charge": -0.77, "hydrogen_bonds_accepted": 0}, {"atoms": "Si2–O8", "group": "O(P)", "length_ang": 1.792, "bond_order": 0.52, "charge": -1.0, "hydrogen_bonds_accepted": 0}, {"atoms": "Si2–O10", "group": "OH", "length_ang": 1.664, "bond_order": 0.74, "charge": -0.94, "hydrogen_bonds_accepted": 0}, {"atoms": "Si2–H15", "group": "H", "length_ang": 1.484, "bond_order": 0.84, "charge": -0.24}, {"atoms": "Si2–H16", "group": "H", "length_ang": 1.48, "bond_order": 0.85, "charge": -0.23}]}], "another_path": {"mechanism": "associative: the centre takes a new group, and the bond breaks afterwards", "points": ["the reactants' complex", "saddle 1", "intermediate 1", "saddle 2", "intermediate 2", {"point": "saddle 3", "what": "Between the two ends of its descents, Si2–O10 forms.", "unstable_mode_per_cm": "69i", "that_mode_mostly_changes": ["Si2–O10"], "free_energy_at_25_C_kJ_per_mol": {"ωB97M-V": -11.1, "PBE0-D3(BJ)": -10.9, "r²SCAN-D4": -12.5, "LC-ωPBE-D3(BJ)": -16.9, "ωB97M-V in C-PCM": -3.2}, "energy_without_thermal_terms_by_ωB97M-V_kJ_per_mol": -92.2, "centre": "Si2", "centre's_charge": 1.25, "centre's_neighbours": [{"atoms": "Si2–N3", "group": "NH₂(Si), which leaves", "length_ang": 1.984, "bond_order": 0.45, "charge": -0.93, "hydrogen_bonds_accepted": 0}, {"atoms": "Si2–N1", "group": "NH₃", "length_ang": 1.938, "bond_order": 0.5, "charge": -0.76, "hydrogen_bonds_accepted": 0, "angle_from_the_leaving_atom": 168}, {"atoms": "Si2–O8", "group": "O(P)", "length_ang": 1.698, "bond_order": 0.61, "charge": -0.99, "hydrogen_bonds_accepted": 0, "angle_from_the_leaving_atom": 86}, {"atoms": "Si2–O10", "group": "OH₂", "length_ang": 2.618, "bond_order": 0.11, "charge": -0.78, "hydrogen_bonds_accepted": 0, "angle_from_the_leaving_atom": 80}, {"atoms": "Si2–H15", "group": "H", "length_ang": 1.486, "bond_order": 0.86, "charge": -0.21, "angle_from_the_leaving_atom": 96}, {"atoms": "Si2–H16", "group": "H", "length_ang": 1.482, "bond_order": 0.86, "charge": -0.2, "angle_from_the_leaving_atom": 87}]}, {"point": "intermediate 3", "what": "an adduct", "molecules": "Si₂H₁₃PN₂O₅ + 2 H₂O", "free_energy_at_25_C_kJ_per_mol": {"ωB97M-V": -16.6, "PBE0-D3(BJ)": -18.9, "r²SCAN-D4": -21.8, "LC-ωPBE-D3(BJ)": -25.8, "ωB97M-V in C-PCM": -6.0}, "energy_without_thermal_terms_by_ωB97M-V_kJ_per_mol": -107.5, "centre": "Si2", "centre's_charge": 1.26, "centre's_neighbours": [{"atoms": "Si2–N3", "group": "NH₂(Si), which leaves", "length_ang": 1.99, "bond_order": 0.45, "charge": -0.92, "hydrogen_bonds_accepted": 0}, {"atoms": "Si2–N1", "group": "NH₃", "length_ang": 1.936, "bond_order": 0.49, "charge": -0.76, "hydrogen_bonds_accepted": 0, "angle_from_the_leaving_atom": 176}, {"atoms": "Si2–O8", "group": "O(P)", "length_ang": 1.745, "bond_order": 0.52, "charge": -1.0, "hydrogen_bonds_accepted": 0, "angle_from_the_leaving_atom": 86}, {"atoms": "Si2–O10", "group": "OH₂", "length_ang": 1.968, "bond_order": 0.35, "charge": -0.7, "hydrogen_bonds_accepted": 0, "angle_from_the_leaving_atom": 89}, {"atoms": "Si2–H15", "group": "H", "length_ang": 1.514, "bond_order": 0.78, "charge": -0.27, "angle_from_the_leaving_atom": 91}, {"atoms": "Si2–H16", "group": "H", "length_ang": 1.502, "bond_order": 0.81, "charge": -0.25, "angle_from_the_leaving_atom": 89}]}, {"point": "saddle 4", "what": "Between the two ends of its descents, Si2–N3 breaks.", "unstable_mode_per_cm": "31i", "that_mode_mostly_changes": ["Si2–N3"], "free_energy_at_25_C_kJ_per_mol": {"ωB97M-V": -15.5, "PBE0-D3(BJ)": -14.4, "r²SCAN-D4": -17.6, "LC-ωPBE-D3(BJ)": -17.6, "ωB97M-V in C-PCM": -12.0}, "energy_without_thermal_terms_by_ωB97M-V_kJ_per_mol": -87.1, "centre": "Si2", "centre's_charge": 1.3, "centre's_neighbours": [{"atoms": "Si2–N3", "group": "NH₂(Si), which leaves", "length_ang": 2.882, "bond_order": 0.09, "charge": -1.02, "hydrogen_bonds_accepted": 0}, {"atoms": "Si2–N1", "group": "NH₃", "length_ang": 1.97, "bond_order": 0.46, "charge": -0.77, "hydrogen_bonds_accepted": 0, "angle_from_the_leaving_atom": 87}, {"atoms": "Si2–O8", "group": "O(P)", "length_ang": 1.685, "bond_order": 0.65, "charge": -0.99, "hydrogen_bonds_accepted": 0, "angle_from_the_leaving_atom": 179}, {"atoms": "Si2–O10", "group": "OH₂", "length_ang": 1.923, "bond_order": 0.39, "charge": -0.72, "hydrogen_bonds_accepted": 0, "angle_from_the_leaving_atom": 91}, {"atoms": "Si2–H15", "group": "H", "length_ang": 1.469, "bond_order": 0.86, "charge": -0.21, "angle_from_the_leaving_atom": 69}, {"atoms": "Si2–H16", "group": "H", "length_ang": 1.465, "bond_order": 0.87, "charge": -0.19, "angle_from_the_leaving_atom": 71}]}, "the products' complex"]}, "net_reaction": {"about": "That bond's reaction with the neutral reagent, between separate molecules in the continuum with no explicit water, each at 1 mol/L but for water, which is pure. The form of N[SiH2]OP(=O)(O)O that is used has NH₃(Si) and O(P) in place of the named form's NH₂(Si) and OH(P), since none was found that is clearly lower by ωB97M-V. Against eight measured equilibria, ωB97M-V's net reactions are 28 kJ/mol (109%) too favourable for the four in which HF replaces a borate's OH, and 6 (47%) off on average for the rest.", "smiles": "N[SiH2]N[SiH3] + O=P(O)(O)O >> N[SiH2]OP(=O)(O)O + N[SiH3]", "free_energy_at_25_C_kJ_per_mol": {"ωB97M-V": -42.9, "PBE0-D3(BJ)": -43.1, "r²SCAN-D4": -46.4, "LC-ωPBE-D3(BJ)": -44.6, "CCSD(T)": -43.2, "ωB97M-V in C-PCM": -36.0}, "energy_without_thermal_terms_by_ωB97M-V_kJ_per_mol": -56.5}, "other_saddles_or_held_points": {"about": "These are the structures' own B3LYP-D4 energies, with no thermal terms, above the reactants' complex. None is on the paths above.", "list": [{"between": ["the products' complex", "an adduct"], "is_a_saddle": true, "energy_kJ_per_mol": -8.8, "changing_bonds_ang": ["Si–N 3.29"]}, {"between": ["intermediate 3", "an adduct"], "is_a_saddle": true, "energy_kJ_per_mol": 1.7, "changing_bonds_ang": ["O–H 1.33", "O–H 1.31", "O–H 1.11", "O–H 1.13"]}, {"between": ["intermediate 1", "an adduct"], "is_a_saddle": true, "energy_kJ_per_mol": 15.0, "changing_bonds_ang": ["O–H 1.20", "O–H 1.22"]}]}, "starts_in_the_search": 10144, "series": ["Si–NHSiH₃, with NH₂ or H on the centre, in which what changes is the number of H groups on the centre", "SiH₂(NH₂)–NHSiH₃ with each etchant"], "structures_ang": {"the separate cluster": ["N -1.496 0.924 0.616", "Si -0.442 -0.297 1.202", "N 0.944 -0.371 0.175", "Si 0.992 -0.243 -1.549", "H -1.202 1.899 0.581", "H -2.500 0.853 0.778", "H 0.100 -0.113 2.577", "H -1.268 -1.534 1.195", "H 1.845 -0.466 0.645", "H 2.218 -0.917 -2.048", "H -0.207 -0.897 -2.131", "H 1.016 1.162 -2.040"], "the reactants' complex": ["N -0.933 2.516 -2.176", "Si -1.856 2.609 -0.581", "N -1.794 1.096 0.175", "Si -2.935 -0.210 0.194", "O 0.985 0.566 0.796", "P 1.599 0.402 -0.577", "O 3.139 0.006 -0.442", "O 0.892 -0.815 -1.334", "O 1.531 1.586 -1.502", "O 0.180 -2.900 0.151", "O 1.059 -1.580 2.362", "O 3.616 -1.847 1.404", "H -0.852 3.424 -2.653", "H -1.365 1.866 -2.847", "H -1.117 3.661 0.140", "H -3.229 2.986 -0.954", "H -0.859 0.865 0.560", "H -2.481 -1.356 -0.636", "H -3.132 -0.706 1.578", "H -4.216 0.304 -0.346", "H 0.057 2.161 -1.992", "H 3.330 -0.709 0.240", "H 0.627 -1.596 -0.761", "H 0.369 -2.559 1.058", "H -0.782 -3.012 0.113", "H 0.719 -1.447 3.259", "H 0.977 -0.709 1.882", "H 3.719 -2.728 1.014", "H 2.749 -1.872 1.876"], "saddle 1": ["N -0.488 2.603 -1.472", "Si -1.224 1.775 0.028", "N -1.920 0.237 -0.228", "Si -3.606 -0.092 -0.480", "O 0.751 0.651 -0.064", "P 1.425 -0.042 -1.248", "O 2.978 -0.186 -0.953", "O 0.854 -1.520 -1.384", "O 1.251 0.663 -2.557", "O 0.092 -2.689 0.849", "O 1.076 -0.588 2.288", "O 3.574 -1.245 1.387", "H 0.081 3.418 -1.205", "H -1.218 2.957 -2.103", "H -0.528 2.192 1.254", "H -2.471 2.611 0.043", "H -1.306 -0.575 -0.202", "H -3.729 -1.527 -0.831", "H -4.429 0.178 0.728", "H -4.154 0.737 -1.583", "H 0.139 1.974 -2.027", "H 3.216 -0.619 -0.073", "H 0.598 -1.982 -0.524", "H 0.386 -2.043 1.534", "H 0.578 -3.507 1.040", "H 0.773 -0.097 3.065", "H 0.920 -0.008 1.495", "H 3.645 -2.211 1.345", "H 2.735 -1.067 1.877"], "intermediate 1": ["N 0.556 2.700 3.470", "Si 0.461 1.103 2.213", "N 2.190 1.053 2.127", "Si 3.174 -0.084 1.270", "O 0.361 -0.352 1.101", "P -0.343 -0.693 -0.216", "O -0.009 -2.047 -0.753", "O -1.888 -0.533 0.090", "O 0.056 0.463 -1.220", "O -0.590 0.006 -3.718", "O -3.463 -1.419 -1.808", "O -1.310 -2.556 -3.065", "H 1.005 3.521 3.050", "H 1.055 2.503 4.344", "H -0.340 1.963 1.311", "H -0.273 0.394 3.286", "H 2.716 1.741 2.664", "H 4.585 0.304 1.544", "H 2.978 -0.057 -0.201", "H 2.998 -1.488 1.722", "H -0.391 2.991 3.736", "H -0.767 -2.527 -2.235", "H -2.510 -0.850 -0.644", "H -0.207 0.310 -2.187", "H -1.379 0.503 -3.986", "H -2.817 -1.896 -2.383", "H -3.813 -0.701 -2.359", "H -1.155 -3.417 -3.480", "H -0.880 -0.937 -3.670"], "saddle 2": ["N -2.430 0.323 2.357", "Si -0.946 0.026 0.966", "N -1.741 1.253 -0.091", "Si -1.904 0.876 -1.830", "O 2.604 -0.415 0.767", "P 1.798 0.227 -0.458", "O 1.933 1.728 -0.278", "O 2.296 -0.324 -1.767", "O 0.303 -0.229 -0.264", "O 2.159 -2.992 -2.022", "O 2.511 -3.077 0.679", "O -0.088 3.160 -0.024", "H -3.368 0.070 2.026", "H -2.487 1.288 2.704", "H -0.028 0.518 2.013", "H -1.418 -1.370 0.908", "H -0.911 2.325 -0.027", "H -3.089 1.632 -2.299", "H -2.120 -0.572 -2.039", "H -0.701 1.334 -2.552", "H 2.606 -1.418 0.768", "H -2.630 1.608 0.274", "H 2.174 -1.995 -1.997", "H -0.089 3.597 0.845", "H 1.260 -3.226 -2.299", "H -2.244 -0.266 3.176", "H 2.386 -3.181 -0.300", "H 3.353 -3.513 0.878", "H 0.810 2.614 -0.112"], "intermediate 2": ["N 2.099 -0.124 1.511", "Si 0.489 -1.043 0.838", "N -1.142 -2.019 0.194", "Si -0.933 -3.057 -1.261", "O 1.776 1.690 -1.432", "P 0.535 0.719 -1.692", "O -0.742 1.397 -1.246", "O 0.626 0.236 -3.099", "O 0.798 -0.526 -0.716", "O 1.723 2.760 1.008", "O -2.994 0.067 -0.608", "O -0.967 2.769 1.059", "H 2.947 -0.419 1.014", "H 2.051 0.906 1.434", "H 1.079 -2.338 1.225", "H -0.356 -0.252 1.754", "H -1.890 -1.319 -0.001", "H 0.437 -3.610 -1.229", "H -1.931 -4.148 -1.204", "H -1.152 -2.205 -2.443", "H -1.284 2.144 1.728", "H -1.485 -2.571 0.990", "H -2.207 0.581 -0.925", "H -0.935 2.245 0.215", "H 2.150 3.610 1.190", "H 2.252 -0.341 2.502", "H 0.748 2.890 1.150", "H -3.469 -0.189 -1.412", "H 1.780 2.148 -0.542"], "held point 1": ["N -0.218 -1.583 1.949", "Si -1.040 -0.068 1.313", "N -2.181 2.909 0.087", "Si -2.909 2.465 -1.409", "O 2.151 0.858 1.068", "P 1.234 1.284 -0.163", "O 0.877 2.723 0.002", "O 1.810 0.811 -1.466", "O -0.108 0.390 0.062", "O 0.877 -1.499 -2.473", "O 3.153 -1.566 0.947", "O 1.023 -2.872 -0.174", "H 0.587 -1.369 2.555", "H 0.163 -2.169 1.157", "H -1.053 0.864 2.447", "H -2.351 -0.520 0.835", "H -1.159 2.991 0.124", "H -2.262 1.224 -1.902", "H -2.810 3.475 -2.505", "H -4.354 2.218 -1.171", "H 2.556 -0.065 0.997", "H -2.621 3.635 0.650", "H -0.029 -1.336 -2.777", "H 0.910 -2.431 -1.062", "H 1.201 -0.620 -2.138", "H -0.848 -2.181 2.502", "H 2.463 -2.123 0.510", "H 3.929 -1.617 0.368", "H 1.009 -3.828 -0.333"], "the products' complex": ["N 4.261 2.104 -1.534", "Si 2.804 0.740 -1.067", "N -3.146 -0.455 0.801", "Si -3.027 -0.470 2.615", "O -0.300 -2.180 -0.688", "P 0.056 -0.747 -0.964", "O -0.177 -0.551 -2.556", "O 1.577 -0.516 -0.707", "O -0.761 0.311 -0.239", "O 2.602 1.624 0.328", "O -2.804 -3.018 -0.256", "O 0.465 1.114 2.012", "H 4.696 1.889 -2.437", "H 3.895 3.059 -1.601", "H 2.132 1.191 -2.312", "H 3.879 -0.276 -1.130", "H -3.939 0.093 0.445", "H -2.893 0.935 3.039", "H -1.829 -1.274 2.920", "H -4.267 -1.092 3.116", "H 0.590 0.326 2.562", "H -2.255 -0.071 0.360", "H 1.878 1.357 0.941", "H -3.230 -3.201 -1.107", "H -0.062 0.798 1.231", "H 5.014 2.123 -0.839", "H -0.068 0.367 -2.858", "H -1.870 -2.751 -0.480", "H -3.223 -1.427 0.403"], "saddle 3": ["N 1.225 -1.211 1.724", "Si 1.296 0.017 0.226", "N 1.326 0.933 -1.533", "Si -0.012 2.081 -1.917", "O -2.671 -1.135 -0.059", "P -1.755 -0.282 0.774", "O -1.474 -0.716 2.187", "O -0.379 -0.124 -0.016", "O -2.377 1.192 0.762", "O 1.053 -2.043 -1.371", "O -1.437 -3.175 -1.291", "O -0.889 2.858 2.249", "H -1.852 1.841 1.309", "H 1.991 -1.043 2.384", "H 1.487 1.247 1.038", "H 2.638 -0.514 -0.107", "H 2.244 1.385 -1.629", "H 0.474 2.970 -2.998", "H -0.286 2.866 -0.701", "H -1.174 1.303 -2.378", "H 0.028 2.569 2.108", "H 1.343 0.161 -2.214", "H 1.727 -2.726 -1.246", "H -0.909 3.770 1.919", "H 0.183 -2.514 -1.329", "H 1.312 -2.184 1.410", "H 0.318 -1.131 2.223", "H -1.497 -3.945 -0.705", "H -1.933 -2.451 -0.819"], "intermediate 3": ["N 1.246 -1.082 1.923", "Si 1.270 -0.145 0.229", "N 1.260 0.706 -1.570", "Si -0.212 1.644 -2.031", "O -2.757 -1.084 -0.009", "P -1.819 -0.349 0.915", "O -1.531 -0.991 2.249", "O -0.470 -0.058 0.156", "O -2.454 1.111 1.131", "O 0.997 -1.891 -0.637", "O -1.261 -2.354 -1.820", "O -0.483 2.613 2.207", "H -1.808 1.733 1.564", "H 1.830 -0.598 2.613", "H 1.436 1.206 0.893", "H 2.731 -0.450 0.054", "H 2.090 1.311 -1.605", "H 0.163 2.431 -3.232", "H -0.540 2.565 -0.930", "H -1.296 0.712 -2.377", "H 0.276 2.204 1.745", "H 1.446 -0.019 -2.276", "H 1.744 -2.263 -1.131", "H -0.478 3.539 1.917", "H 0.130 -2.102 -1.131", "H 1.604 -2.038 1.846", "H 0.278 -1.139 2.301", "H -1.496 -3.294 -1.817", "H -1.895 -1.917 -1.180"], "saddle 4": ["N -2.078 -0.337 -1.130", "Si -0.341 -0.359 -0.199", "N 0.050 2.318 -1.190", "Si 0.563 2.262 -2.841", "O -1.064 -2.537 2.784", "P -1.651 -2.552 1.398", "O -1.756 -4.075 0.875", "O -0.589 -1.918 0.389", "O -2.996 -1.935 1.177", "O 1.378 -0.321 0.663", "O 2.782 1.921 0.305", "O 1.126 -1.059 3.157", "H -2.796 -0.703 -0.487", "H -2.358 0.604 -1.422", "H -0.847 0.639 0.754", "H 0.375 -0.420 -1.475", "H -0.832 2.784 -0.972", "H -0.464 1.534 -3.628", "H 1.852 1.531 -2.885", "H 0.766 3.589 -3.488", "H 0.299 -1.615 3.079", "H 0.754 2.575 -0.497", "H 1.919 0.512 0.545", "H 0.890 -0.329 3.750", "H 1.341 -0.540 1.652", "H -2.092 -0.928 -1.967", "H -0.973 -4.613 1.079", "H 3.360 1.856 -0.472", "H 3.381 2.114 1.044"]}, "run_times": ["search by a learned potential (OrbMol-v2) plus a model of solvation (29 atoms): 974 s on 32 vCPUs (AMD EPYC).", "convergence of saddles, with the descents to their ends, by B3LYP-D4 in C-PCM water, in PySCF, 9 runs (29 atoms): 301 to 1,187 s each on 8 vCPUs (AMD EPYC, Intel Xeon).", "relaxation of the lowest candidates by B3LYP-D4 in C-PCM water, in PySCF, 5 runs (29 atoms): 465 to 646 s each on 8 vCPUs (AMD EPYC, Intel Xeon).", "vibrations by B3LYP-D4 in C-PCM water, in PySCF, 10 runs (29 atoms): 492 to 953 s each on 32 vCPUs (AMD EPYC, Intel Xeon).", "def2-TZVPD single points in PySCF, in four functionals in SMD water, and in ωB97M-V also in C-PCM and a vacuum, 12 runs (29 atoms): 461 to 734 s each on 8 vCPUs (AMD EPYC, Intel Xeon).", "search by a learned potential (OrbMol-v2) plus a model of solvation, 3 runs (12 to 17 atoms): 89 to 428 s each on 16 vCPUs (AMD EPYC, Intel Xeon).", "relaxation of the lowest candidates by B3LYP-D4 in C-PCM water, in PySCF, 5 runs (7 to 17 atoms): 19 to 276 s each on 4 vCPUs (AMD EPYC, Intel Xeon).", "vibrations by B3LYP-D4 in C-PCM water, in PySCF, 3 runs (7 to 12 atoms): 32 to 194 s each on 4 vCPUs (AMD EPYC, Intel Xeon).", "vibrations by B3LYP-D4 in C-PCM water, in PySCF, 2 runs (13 to 17 atoms): 104 to 212 s each on 16 vCPUs (AMD EPYC).", "search by a learned potential (OrbMol-v2) plus a model of solvation, 2 runs (7 to 8 atoms): 22 to 161 s each on 4 vCPUs (AMD EPYC).", "def2-TZVPD single points in PySCF, in four functionals in SMD water, and in ωB97M-V also in C-PCM and a vacuum, 5 runs (7 to 17 atoms): 45 to 200 s each on 4 vCPUs (AMD EPYC)."]}